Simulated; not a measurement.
{"formula": "Ge3Se2S", "space_group": "C2/m", "property": "Seebeck coefficient against doping and temperature", "of": {"carriers": "electrons"}, "method": {"name": "Boltzmann equation at a constant relaxation time, on r²SCAN's bands with spin–orbit coupling", "program": "The DFT code and BoltzTraP2 26.3.1", "known_error": "In our tests on six undoped semimetals at 300 K, it had the wrong sign in four, and missed the measured coefficients by 9 to 177 μV/K. In later tests with the DFT code on ScAs and WSi₂, whose bands overlap by over 1 eV, it had the right signs, and missed their small coefficients by up to 7 μV/K. In our tests on 18 doped crystals with gaps under 1 eV in r²SCAN, it missed 76 measured coefficients by 24 μV/K in the median, and nine in ten by under 100."}, "notes": ["Each mass is that of one parabolic band with as many electrons and the same conductivity or Seebeck coefficient. Those are of the electrons alone, and count the undoped crystal's own among them.", "The values without an axis are for grains of all orientations side by side. In so low a symmetry the axes are the conductivity's principal ones, which are found anew at each doping and temperature.", "While one sign of carrier conducts, the coefficient depends on how the relaxation time changes with energy, and not on its length. The second set of values has scattering in proportion to the density of states, which in doped crystals missed measurements by more, nearly always falling short, and sometimes had the wrong sign. Among undoped semimetals it had the measured sign in CoSi, NbP, NbAs, TaAs and ScAs, but on r²SCAN's bands not in Fe₂VAl.", "Doping only moves the Fermi level in the static crystal's bands, which is crude at 10²¹ per cm³. Phonon drag and polarons are left out, and whether the crystal can be so doped or so heated isn't calculated."], "caution": "Some of these results are doubtful; see the notes after them.", "structure": {"cell": {"a": 6.788, "b": 11.805, "c": 6.798, "beta": 109.53}, "sites": [["Ge", "4i", 0.2469, 0, 0.7544], ["Ge", "8j", 0.2504, 0.1699, 0.2622], ["Se", "2a", 0, 0, 0], ["Se", "2d", 0, 0.5, 0.5], ["Se", "4g", 0, 0.3372, 0], ["S", "4h", 0, 0.172, 0.5]], "relaxed_in": "r²SCAN", "starting_structure": "a calculated one from the Alexandria database"}, "values": {"net_doping_per_cm3": [1e+18, 1e+19, 1e+20, 1e+21], "seebeck_coefficient_microvolt_per_K": {"300 K": [-13, -182, -100, -42], "600 K": [35, -96, -177, -85], "900 K": [38, -12, -206, -126]}, "seebeck_coefficient_with_scattering_by_density_of_states_microvolt_per_K": {"300 K": [91, 50, -26, 3], "600 K": [73, 88, 10, -6], "900 K": [63, 70, 68, -10]}, "seebeck_coefficient_by_axis_microvolt_per_K": {"best conducting": {"300 K": [-7, -189, -96, -38], "600 K": [36, -97, -173, -89], "900 K": [40, -10, -205, -129]}, "second": {"300 K": [-13, -179, -102, -46], "600 K": [34, -97, -178, -80], "900 K": [36, -14, -204, -119]}, "third": {"300 K": [-18, -177, -102, -42], "600 K": [36, -93, -179, -88], "900 K": [38, -12, -208, -128]}}, "conductivity_over_relaxation_time_1e18_per_ohm_m_s": {"300 K": [0.77, 1.8, 14, 95], "600 K": [3.0, 3.0, 13, 91], "900 K": [6.7, 6.4, 12, 85]}, "conductivity_over_relaxation_time_by_axis_1e18_per_ohm_m_s": {"best conducting": {"300 K": [0.79, 1.9, 15, 97], "600 K": [3.1, 3.1, 13, 93], "900 K": [6.9, 6.6, 13, 88]}, "second": {"300 K": [0.78, 1.9, 14, 96], "600 K": [3.0, 3.0, 13, 91], "900 K": [6.7, 6.5, 12, 84]}, "third": {"300 K": [0.73, 1.8, 13, 91], "600 K": [2.9, 2.8, 12, 88], "900 K": [6.5, 6.2, 12, 83]}}, "undoped_seebeck_coefficient_microvolt_per_K": {"300 K": 61, "600 K": 49, "900 K": 43}, "undoped_seebeck_coefficient_with_scattering_by_density_of_states_microvolt_per_K": {"300 K": 81, "600 K": 70, "900 K": 62}, "undoped_seebeck_coefficient_by_axis_microvolt_per_K": {"best conducting": {"300 K": 64, "600 K": 50, "900 K": 45}, "second": {"300 K": 60, "600 K": 48, "900 K": 41}, "third": {"300 K": 58, "600 K": 50, "900 K": 44}}, "undoped_conductivity_over_relaxation_time_1e18_per_ohm_m_s": {"300 K": 0.84, "600 K": 3.1, "900 K": 6.8}, "undoped_conductivity_over_relaxation_time_by_axis_1e18_per_ohm_m_s": {"best conducting": {"300 K": 0.87, "600 K": 3.1, "900 K": 7.0}, "second": {"300 K": 0.86, "600 K": 3.1, "900 K": 6.8}, "third": {"300 K": 0.8, "600 K": 2.9, "900 K": 6.5}}, "undoped_carriers_of_each_sign_per_cm3": {"300 K": 9.8e+17, "600 K": 5.3e+18, "900 K": 1.6e+19}, "fermi_level_above_the_conduction_band_bottom_eV": {"300 K": [-0.01, 0.04, 0.15, 0.38], "600 K": [-0.06, -0.02, 0.12, 0.36], "900 K": [-0.09, -0.07, 0.06, 0.33]}, "conductivity_mass_in_electron_masses": {"300 K": [0.14, 0.16, 0.21, 0.3], "600 K": [0.2, 0.2, 0.23, 0.31], "900 K": [0.24, 0.24, 0.26, 0.33]}, "seebeck_mass_in_electron_masses": {"300 K": [0.38, 0.46, 0.77, 1.4], "600 K": [0.69, 0.71, 0.89, 1.5], "900 K": [0.97, 0.98, 1.1, 1.6]}, "highest_power_factor_over_relaxation_time_1e10_W_per_m_K2_s": {"300 K": 17, "600 K": 66, "900 K": 130}, "doping_at_that_power_factor_per_cm3": {"300 K": 1e+21, "600 K": 1e+21, "900 K": 1e+21}, "seebeck_coefficient_at_that_power_factor_microvolt_per_K": {"300 K": -42, "600 K": -85, "900 K": -126}, "with_a_coefficient_of_at_least_100_microvolt_per_K": {"highest_power_factor_over_relaxation_time_1e10_W_per_m_K2_s": {"300 K": 13, "600 K": 60}, "doping_at_that_power_factor_per_cm3": {"300 K": 1e+20, "600 K": 6e+20}, "seebeck_coefficient_at_that_power_factor_microvolt_per_K": {"300 K": -101, "600 K": -101}}, "overlap_of_these_bands_eV": 0.01}, "ground_state": {"method": "r²SCAN", "program": "dft", "energy_above_hull_meV_per_atom": 128, "magnetic_order": "none"}, "notes_on_the_results": {"notes": ["The undoped crystal's own electrons and holes change the coefficient by 10 μV/K or more up to 10¹⁹ per cm³ at 300 K, up to 10¹⁹ at 600 K and up to 10²⁰ at 900 K, and the second set's often at heavier doping and lower temperature too. Those values, of which some even have their sign reversed, hang on the overlap, and on giving electrons and holes the same relaxation time. r²SCAN can close a real gap. HSE06 gives these bands a gap of 0.15 eV.", "The bands have next to no gap or overlap, against a gap or overlap of under 0.05 eV without spin–orbit coupling. A narrow gap or an overlap can change much with the method, and these results with it.", "Within 0.3 eV of their bottom, the conduction bands have minima at the zone-boundary point k = (0.5, 0.5, −0.5) (2 valleys), at Γ (one valley, 0.02 eV higher) and at the zone-boundary point k = (0, 1, 0) (one valley, 0.04 eV higher). Here k is in the reciprocal axes of the conventional cell. Valleys with a barrier of under 15 meV between them count as one. Where two bands cross, the interpolation can make the crossing look like a valley.", "The sums count the calculated bands' states within 1.2 eV of the band edges, with BoltzTraP2's limit on the Fermi function's argument (fd._FD_XMAX) set to 60. For the second set, our script finds the mean squared velocity at each energy in bins of 0.005 meV, on up to eight randomly shifted k-meshes.", "BoltzTraP2 interpolated the bands from 664 k-points that symmetry leaves distinct, and misses further points near the edges by about 3 meV. As a check, the sums were repeated with those further points in the interpolation, and on a coarser mesh of the interpolated bands, each time with other random shifts. That changes the given tables of Seebeck coefficients and conductivities by 8% or less, with a coefficient's size taken as at least 86 μV/K and at most 500.", "If the real crystal has a gap, even HSE06 may leave it too narrow or closed, since the structure was relaxed without one, which can move the bonds that set it.", "The undoped values hang on the overlap, and the coefficient above all on the assumption that electrons and holes have the same relaxation time.", "The highest power factor is sought among the dopings of 10¹⁷ to 10²¹ per cm³ that give the coefficient the carriers' own sign, and leave the Fermi level within 0.5 eV of the overlap. At 300, 600 and 900 K it is still rising at one of those limits. At 300 and 600 K its coefficient is under 100 μV/K in size, so the carriers' own conduction of heat would leave a poor thermoelectric.", "The remaining notes are on the crystal's structure and ground state.", "The ground state's bands, in r²SCAN, touch or overlap only slightly, and that functional can close a real gap."]}, "run_times": {"this_property": ["r²SCAN+SOC single point with band energies, 5 runs (12 atoms, 6×6×6 k-mesh): from 43 s (bands at 55 k-points) to 95 s (bands at 170 k-points) on 16 vCPUs (AMD EPYC), summing to 6.2 min.", "BoltzTraP2, band interpolation and Boltzmann transport, 3 runs (12 atoms, 11 bands): from 59 s to 81 s (both of those: 664 irreducible k-points) on 4 vCPUs (AMD EPYC), summing to 3.3 min.", "BoltzTraP2, band interpolation and search for valleys (12 atoms, 11 bands, 664 irreducible k-points): 24 s on 4 vCPUs (AMD EPYC).", "Together these used 1.9 vCPU-hours."]}}